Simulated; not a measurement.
{"step": "Ga–O + H₂ → Ga–H + H–O", "site": "one of the stack's own Ga–O bonds", "place": "1.1 Å into the amorphous InGaZnO₄ from interface 2, amorphous InGaZnO₄ over amorphous Al₂O₃", "stack": "amorphous Al₂O₃ on amorphous InGaZnO₄", "series": ["the step X–Y + H₂ → X–H + H–Y (X and Y are the bond's own atoms), at the bonds of one interface in a stack of amorphous Al₂O₃ on amorphous InGaZnO₄, at interface 2, amorphous InGaZnO₄ over amorphous Al₂O₃"], "model": "The clean cell has 270 atoms and is 11.0 × 11.0 Å in the plane. It repeats 14 Å of amorphous InGaZnO₄ and 11 Å of amorphous Al₂O₃, with no vacuum. The periodic stack has 14 Å of amorphous InGaZnO₄ and 11 Å of amorphous Al₂O₃, with two abrupt interfaces and no hydrogen. Both glasses were melted and quenched together, with walls to keep their cations from mixing, on the learned potential NEP89, and then annealed on the learned potential PET-MAD, while a restraint kept the layers from polarising along the normal. This one was chosen from 8 that r²SCAN relaxed, by their energies, gaps, built-in fields and odd coordinations. r²SCAN aged it by keeping whichever of 630 local disturbances lowered it, and relaxed its atoms and its period at a fixed area. The disorder of so small a cell leaves a built-in field of about 0.4 V/nm in the amorphous InGaZnO₄, in r²SCAN. It is one model of many possible local structures.", "method": "Plane-wave PAW DFT in our DFT code, with waves that fade out about a cutoff of 510 eV and end at 561, the one k-point (¼, ¼, ¼) and 0.01 eV of Gaussian smearing. A model of springs sketched routes for this step, with its possible partners and the sides from which they meet. A learned potential followed those, and proposed 2 routes. The meta-GGA r²SCAN took a single point at each one's top, and relaxed the ends of each, with all atoms free in a fixed lattice. It ran a climbing-image nudged elastic band of five inner images on 1 of them. The screened hybrid HSE06 then relaxed that route's ends and band again. The values in the double range-separated hybrid HISS are single points on HSE06's structures. The values in r²SCAN+rVV10 and the GGA RPBE are single points on r²SCAN's structures. The periodic images of each stage's fitted dipole are removed by this study's own model of layered dielectrics. Every functional's start, top and end were solved with a search for lower electronic states. This is one step at one site of one model, and another mechanism can be lower. The energies have no vibrations, tunnelling or temperature.", "known_errors": "Against 10 measured activation energies of H₂'s reaction with dangling bonds and of the H's loss, with zero-point terms, HSE06 was 0.35 eV off on average (16% of their size). That missed our marks, but beat predicting no change between like cases. The others' mean misses were: HISS 0.36 eV (17%), r²SCAN 0.39 eV (18%). At the Si and Ge of a channel, its barriers counted from H₂ in the gas were on average 0.33 eV too low (21%), and its energies to free an H atom 0.48 eV too high (18%). Some of the measured barriers count from H₂ dissolved in the oxide, which could move that first error by 0.1 eV (6%) either way. Those are all in Si, SiGe, SiC or SiO₂, and no other material's, passivant's or step's energy was checked. In 162 cases drawn at random, a wider search from another seed found a top over 0.1 eV lower in r²SCAN for 11, by up to 1.05 eV (65% of its barrier). In 124 cases, VASP's r²SCAN barrier on the same structures differed by 0.01 eV on average (0.9%).", "notes": ["In HSE06 and r²SCAN an atom over 5 Å away moves by over 0.4 Å between the ends, so the energies may include a change in the stack itself.", "In r²SCAN no part of the molecule ends on the bond's own Ga5.", "The two paths differ in whether In22–O65, Zn58–O121 and Ga5–H271 change, so some of the functionals' spread may come from that."], "conventions": "The reaction energy is the end's less the start's. Each is this route's own local minimum, with the reactants or the products side by side, and their lowest form can lie well under it. Atoms keep their numbers in the clean stack, but for added ones and the site's own H, which follow those, and z runs across the layers. Each near atom is given in one periodic image, so a bond may cross the cell's edge. An IAO charge is an atom's charge in our DFT code's intrinsic atomic orbitals.", "bonds_in_HSE06": {"broken": ["Ga5–O96", "In22–O65", "In39–O72", "Zn58–O121", "O89–Al143", "H271–H272"], "formed": ["Ga5–H271", "In21–O72", "In39–O117", "Zn58–H271", "O96–H272"]}, "barrier_eV": {"HSE06": 0.57, "HISS": 0.54, "r²SCAN": 0.6, "r²SCAN+rVV10": 0.61, "RPBE": 0.68}, "reverse_barrier_eV": {"HSE06": 0.2, "HISS": 0.28, "r²SCAN": 0.12, "r²SCAN+rVV10": 0.11, "RPBE": 0.01}, "reaction_energy_eV": {"HSE06": 0.37, "HISS": 0.26, "r²SCAN": 0.49, "r²SCAN+rVV10": 0.5, "RPBE": 0.67}, "eV over the neutral site alone and H₂ in the gas": {"start": {"HSE06": 1.39, "HISS": 1.38, "r²SCAN": 1.31, "r²SCAN+rVV10": 1.2, "RPBE": 1.75}, "top": {"HSE06": 1.96, "HISS": 1.92, "r²SCAN": 1.92, "r²SCAN+rVV10": 1.81, "RPBE": 2.43}, "end": {"HSE06": 1.76, "HISS": 1.64, "r²SCAN": 1.8, "r²SCAN+rVV10": 1.7, "RPBE": 2.41}}, "agreement_of_the_functionals": {"spread_of_the_barrier": "0.14 eV, or 25% of HSE06's barrier", "all_give_the_reaction_energy_one_sign": true}, "paths": {"HSE06": {"distance_along_it_angstrom": [0.0, 0.69, 1.28, 1.99, 2.64, 3.46, 4.48], "uncorrected_energy_eV": [0.0, 0.04, 0.13, 0.32, 0.57, 0.38, 0.37], "lengths_angstrom": {"Ga5–O96": [2.14, 2.2, 2.38, 2.66, 2.8, 3.0, 3.05], "Ga5–H271": [2.56, 2.51, 2.52, 2.53, 2.43, 2.05, 1.87], "In21–O72": [2.77, 2.71, 2.66, 2.64, 2.63, 2.52, 2.33], "In22–O65": [2.41, 2.43, 2.42, 2.42, 2.44, 2.5, 2.74], "In39–O72": [2.39, 2.42, 2.46, 2.47, 2.47, 2.55, 3.1], "In39–O117": [3.15, 3.12, 3.09, 3.09, 3.09, 3.02, 2.38], "Zn58–O121": [2.02, 2.03, 2.04, 2.06, 2.15, 2.33, 2.36], "Zn58–H271": [2.18, 2.05, 1.94, 1.84, 1.69, 1.61, 1.63], "O89–Al143": [2.23, 2.24, 2.33, 2.42, 2.44, 2.55, 2.59], "O96–H272": [3.06, 2.55, 2.19, 1.78, 1.26, 0.99, 0.98], "H271–H272": [0.76, 0.75, 0.75, 0.76, 0.94, 1.29, 1.3]}}, "r²SCAN": {"distance_along_it_angstrom": [0.0, 0.83, 1.72, 2.6, 3.43, 3.94, 4.43], "uncorrected_energy_eV": [0.0, 0.02, 0.08, 0.3, 0.61, 0.5, 0.49], "lengths_angstrom": {"Ga5–O96": [2.12, 2.13, 2.24, 2.58, 2.79, 2.92, 2.99], "Ga5–H271": [2.55, 2.54, 2.5, 2.56, 2.42, 2.23, 1.95], "In21–O72": [2.66, 2.44, 2.4, 2.38, 2.38, 2.36, 2.33], "In39–O72": [2.44, 3.0, 3.07, 3.08, 3.08, 3.08, 3.08], "In39–O117": [3.07, 2.46, 2.38, 2.37, 2.37, 2.37, 2.35], "Zn58–H271": [2.17, 2.18, 1.99, 1.85, 1.67, 1.59, 1.61], "O89–Al143": [2.22, 2.21, 2.25, 2.36, 2.4, 2.47, 2.52], "O96–H272": [3.06, 3.02, 2.41, 1.88, 1.25, 1.02, 1.0], "H271–H272": [0.76, 0.76, 0.75, 0.76, 0.95, 1.27, 1.27]}}}, "hydrogen's_vibrations_in_r²SCAN": {"moving_atoms_with_all_others_held": ["H271", "H272"], "harmonic_modes_per_cm": {"start": [454, 576, 698, 923, 979, 3955], "top": ["487i", 770, 1086, 1362, 1592, 1842], "end": [657, 832, 1094, 1238, 1629, 2854], "H₂ in the gas": [4437]}, "zero_point_energy_to_add_eV": {"barrier": {"H": -0.058, "D": -0.041}, "top_over_H₂_in_the_gas": {"H": 0.14, "D": 0.1}, "reverse_barrier": {"H": -0.102, "D": -0.072}, "reaction_energy": {"H": 0.044, "D": 0.031}}}, "rates": {"about": "Estimates as (kT/h) exp(−barrier/kT), with any zero-point term above, and with no entropy or tunnelling. They are for atoms that already lie as at that end, so the supply of a reactant isn't in them. A barrier under 0.15 eV has none, nor has a path with no top between its ends, or an end that is held or that lies over a dip. The isotope ratio is from the harmonic partition functions of the modes above. An error of 0.1 eV is a factor of 18 at 125 °C, and of 6 at 400 °C.", "forward at 125 °C": {"log10_per_second": {"HSE06": 6.4, "HISS": 6.8, "r²SCAN": 6.1, "r²SCAN+rVV10": 5.9, "RPBE": 5.0}, "spread_in_decades": 1.8, "rate_over_that_with_D_for_every_moving_H": 2.3}, "forward at 400 °C": {"log10_per_second": {"HSE06": 9.3, "HISS": 9.5, "r²SCAN": 9.1, "r²SCAN+rVV10": 9.0, "RPBE": 8.5}, "spread_in_decades": 1.0, "rate_over_that_with_D_for_every_moving_H": 2.0}, "reverse at 125 °C": {"log10_per_second": {"HISS": 10.7}, "rate_over_that_with_D_for_every_moving_H": 2.6}, "reverse at 400 °C": {"log10_per_second": {"HISS": 11.8}, "rate_over_that_with_D_for_every_moving_H": 1.9}}, "electrons_in_HSE06": {"gap of amorphous InGaZnO₄, eV": 2.62, "start": {"iao_charges": {"H271": 0.08, "H272": -0.08, "Ga5": 1.1, "O96": -0.81}}, "top": {"iao_charges": {"H271": -0.28, "H272": 0.21, "Ga5": 1.1, "O96": -0.8}, "localised orbitals over the valence edge of amorphous InGaZnO₄": [{"eV": 0.49, "spin": "both", "filling": 1.0, "largest_shares": {"H271": 0.2, "O257": 0.17, "O96": 0.15, "H272": 0.06}}]}, "end": {"iao_charges": {"H271": -0.37, "H272": 0.35, "Ga5": 1.03, "O96": -0.73}, "localised orbitals over the valence edge of amorphous InGaZnO₄": [{"eV": 0.58, "spin": "both", "filling": 1.0, "largest_shares": {"H271": 0.25, "O257": 0.18, "O121": 0.14, "Zn58": 0.07}}]}}, "ends_in_HSE06": {"start": [{"atom": "H271", "bonds_angstrom": {"H272": 0.761}}, {"atom": "H272", "bonds_angstrom": {"H271": 0.761}}, {"atom": "Ga5", "bonds_angstrom": {"O257": 1.867, "O135": 1.934, "O121": 1.943, "O89": 1.99, "O96": 2.136}}, {"atom": "O96", "bonds_angstrom": {"Ga19": 1.792, "Al143": 1.883, "Ga5": 2.136}, "bond_angles_degrees": [104.4, 123.5, 131.8]}], "end": [{"atom": "H271", "bonds_angstrom": {"Zn58": 1.627, "Ga5": 1.874}, "bond_angles_degrees": [118.0]}, {"atom": "H272", "bonds_angstrom": {"O96": 0.984}}, {"atom": "Ga5", "bonds_angstrom": {"O135": 1.854, "H271": 1.874, "O257": 1.89, "O121": 1.903, "O89": 2.04}}, {"atom": "O96", "bonds_angstrom": {"H272": 0.984, "Ga19": 1.829, "Al143": 1.854}, "bond_angles_degrees": [97.4, 114.5, 140.6]}]}, "near_atoms_in_HSE06_angstrom": {"start": {"H272": [-1.51, 0.53, 1.04], "H271": [-1.34, 1.08, 0.54], "O96": [0.84, -0.43, -0.68], "Ga19": [0.85, -1.53, 0.73], "Zn58": [-0.01, 1.01, 2.26], "Ga5": [0.73, 1.7, -0.82], "O116": [-1.94, -1.45, -0.23], "O257": [-1.13, 1.84, -0.94], "O238": [-0.36, -1.06, 2.08], "O121": [1.33, 1.88, 1.01], "In27": [-2.41, 0.26, -1.46], "Al143": [0.74, -1.03, -2.47], "O118": [-0.92, -0.24, -2.85], "O89": [1.72, 0.97, -2.39], "Ga16": [-2.13, -1.65, 1.58], "O227": [-1.79, 1.59, 2.93], "Ga9": [3.33, 0.1, -1.54], "O136": [0.23, -2.85, -2.27], "O65": [0.84, -3.36, 0.47], "O92": [2.52, -1.69, -2.31], "O198": [-4.07, 0.84, 0.38], "O135": [0.79, 3.6, -1.16], "Zn46": [1.94, -3.42, -1.19], "O232": [-3.3, -0.64, 2.54], "O256": [-0.73, 4.01, 1.22], "Ga4": [-3.64, 1.22, 2.18], "In32": [-1.37, 3.93, -0.83], "In22": [2.4, -3.75, 2.27], "In21": [3.64, 4.56, 4.69], "In39": [4.4, -3.76, 8.14], "O72": [5.17, 5.4, 6.84], "O117": [5.16, -2.58, 10.97]}, "top, those over 0.1 Å from the start": {"H272": [0.0, 0.0, 0.0], "H271": [-0.56, 0.52, 0.53], "O96": [0.8, -0.73, -0.64], "Ga19": [0.92, -1.8, 0.81], "Zn58": [0.06, 0.89, 2.07], "Ga5": [0.77, 2.06, -0.79], "O257": [-1.08, 2.01, -0.93], "O238": [-0.31, -1.32, 2.11], "O121": [1.5, 2.03, 0.96], "In27": [-2.32, 0.39, -1.33], "Al143": [0.7, -1.13, -2.45], "O89": [1.72, 1.07, -2.19], "O227": [-1.71, 1.49, 2.74], "O65": [0.91, -3.59, 0.48], "O198": [-3.95, 0.8, 0.31], "O135": [0.8, 3.88, -1.13], "Ga4": [-3.56, 1.18, 2.12], "In32": [-1.4, 4.07, -0.82], "In22": [2.46, -3.87, 2.34], "In21": [3.72, 4.53, 4.78]}, "end, those over 0.1 Å from the start": {"H272": [0.3, -0.2, -0.41], "H271": [0.04, 0.71, 0.48], "O96": [0.83, -0.96, -0.74], "Ga19": [0.91, -1.89, 0.84], "Zn58": [0.13, 0.89, 2.09], "Ga5": [0.73, 2.08, -0.6], "O257": [-1.14, 2.01, -0.86], "O238": [-0.29, -1.28, 2.1], "O121": [1.71, 2.28, 1.02], "In27": [-2.31, 0.38, -1.35], "Al143": [0.7, -1.25, -2.56], "O89": [1.73, 1.08, -2.07], "O227": [-1.67, 1.46, 2.71], "O136": [0.18, -3.0, -2.38], "O65": [0.86, -3.63, 0.39], "O92": [2.49, -1.75, -2.39], "O198": [-3.95, 0.79, 0.3], "O135": [0.74, 3.85, -1.15], "Zn46": [1.92, -3.48, -1.28], "O256": [-0.59, 4.05, 1.23], "Ga4": [-3.52, 1.18, 2.1], "In32": [-1.41, 4.08, -0.82], "In22": [2.59, -3.86, 2.5], "In21": [3.85, 4.55, 4.92], "In39": [4.42, -3.47, 8.58], "O72": [5.23, 5.23, 6.67], "O117": [5.11, -2.65, 10.7]}}, "run_times": ["r²SCAN relaxation in our DFT code (270 atoms): 71 s on 16 vCPUs (AMD EPYC).", "r²SCAN single point with a search for lower states in our DFT code, 4 runs (270 to 272 atoms): 131 to 287 s each on 16 vCPUs (AMD EPYC, Intel Xeon).", "sketches of the reaction's routes from a model of springs: 4 s on 2 vCPUs (AMD EPYC).", "searches for saddles and their ends with a learned potential, and not DFT (272 atoms): 58 s on one shared H100.", "r²SCAN single point in our DFT code, 2 runs (272 atoms): 49 to 64 s each on 16 vCPUs (AMD EPYC, Intel Xeon).", "r²SCAN relaxation of a reaction's end in our DFT code, 4 runs (272 atoms): 140 to 232 s each on 16 vCPUs (AMD EPYC, Intel Xeon).", "r²SCAN elastic band in our DFT code (272 atoms): 1,882 s on 16 vCPUs (Intel Xeon).", "HSE06 relaxation in our DFT code (270 atoms): 19 s on one H200.", "HSE06 single point with a search for lower states in our DFT code, 4 runs (270 to 272 atoms): 35 to 41 s each on one H200.", "HSE06 relaxation of a reaction's end in our DFT code, 2 runs (272 atoms): 14 to 28 s each on one H200.", "HSE06 elastic band in our DFT code (272 atoms): 133 s on one H200.", "HISS single point with a search for lower states in our DFT code, 3 runs (272 atoms): 50 to 54 s each on one H200.", "HISS single point with a search for lower states in our DFT code (270 atoms): 63 s on one H100.", "RPBE single point with a search for lower states in our DFT code, 4 runs (270 to 272 atoms): 80 to 151 s each on 16 vCPUs (AMD EPYC, Intel Xeon).", "r²SCAN+rVV10 single point with a search for lower states in our DFT code, 4 runs (270 to 272 atoms): 106 to 415 s each on 16 vCPUs (AMD EPYC, Intel Xeon).", "r²SCAN displacements of hydrogen in our DFT code, 3 runs (272 atoms): 316 to 438 s each on 16 vCPUs (AMD EPYC, Intel Xeon)."]}